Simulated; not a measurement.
{"formula": "Hf2TiNi3PdAs4", "space_group": "Pm", "property": "electric field gradients and quadrupole couplings", "method": {"name": "r²SCAN", "program": "our DFT code", "known_error": "In our tests on 74 crystals, 83 quadrupole couplings of various elements lay typically 10% from the measured ones, and within 25% four times in five, though small ones can be far off."}, "notes": ["The gradients are for atoms at rest. Vzz is the tensor's principal value of largest size. A coupling is the size of eQVzz/h, for the isotope's tabulated quadrupole moment Q (Stone, IAEA, INDC(NDS)-0833, 2021). A site's number counts its element's sites in the structure's order.", "Spin–orbit coupling is left out, which can move the gradients at and beside Hf. In our tests it moved some heavy elements' by next to nothing, and Bi's in Bi₂Se₃ by over half."], "caution": "Some of these results are doubtful; see the notes after them.", "structure": {"cell": {"a": 6.348, "b": 3.786, "c": 7.234, "beta": 90.7}, "sites": [["Hf", "1a", 0, 0, 0], ["Hf", "1b", 0.0702, 0.5, 0.6185], ["Ti", "1a", 0.5072, 0, 0.1349], ["Ni", "1a", 0.3862, 0, 0.7504], ["Ni", "1a", 0.9173, 0, 0.3655], ["Ni", "1b", 0.1642, 0.5, 0.252], ["Pd", "1b", 0.6832, 0.5, 0.8716], ["As", "1a", 0.3049, 0, 0.4287], ["As", "1a", 0.7674, 0, 0.6622], ["As", "1b", 0.2951, 0.5, 0.9432], ["As", "1b", 0.7762, 0.5, 0.2188]], "relaxed_in": "r²SCAN", "starting_structure": "a calculated one from the Open Quantum Materials Database"}, "values": {"sites": {"Hf1": {"Vzz_1e21_V_per_m2": -8.82, "asymmetry": 0.2, "isotope": "177Hf", "quadrupole_coupling_size_MHz": 719, "highest_NQR_line_MHz": 153}, "Hf2": {"Vzz_1e21_V_per_m2": 13.3, "asymmetry": 0.91, "isotope": "177Hf", "quadrupole_coupling_size_MHz": 1080, "highest_NQR_line_MHz": 211}, "Ti": {"Vzz_1e21_V_per_m2": -2.35, "asymmetry": 0.64, "isotope": "49Ti", "quadrupole_coupling_size_MHz": 14.0, "highest_NQR_line_MHz": 2.88}, "Ni1": {"Vzz_1e21_V_per_m2": 0.84, "asymmetry": 0.29, "isotope": "61Ni", "quadrupole_coupling_size_MHz": 3.28, "highest_NQR_line_MHz": 1.66}, "Ni2": {"Vzz_1e21_V_per_m2": -1.35, "asymmetry": 0.51, "isotope": "61Ni", "quadrupole_coupling_size_MHz": 5.28, "highest_NQR_line_MHz": 2.75}, "Ni3": {"Vzz_1e21_V_per_m2": 3.46, "asymmetry": 0.14, "isotope": "61Ni", "quadrupole_coupling_size_MHz": 13.5, "highest_NQR_line_MHz": 6.79}, "Pd": {"Vzz_1e21_V_per_m2": null}, "As1": {"Vzz_1e21_V_per_m2": 12.9, "asymmetry": 0.86, "Vzz_axis": "at 43° to its shortest bond (to Ni)", "isotope": "75As", "quadrupole_coupling_size_MHz": 96.8, "highest_NQR_line_MHz": 54.0}, "As2": {"Vzz_1e21_V_per_m2": 1.68, "asymmetry": 0.83, "Vzz_axis": "at 47° to its shortest bond (to Ni)", "isotope": "75As", "quadrupole_coupling_size_MHz": 12.6, "highest_NQR_line_MHz": 6.99}, "As3": {"Vzz_1e21_V_per_m2": 4.29, "asymmetry": 0.42, "Vzz_axis": "at 13° to its shortest bond (to Ni)", "isotope": "75As", "quadrupole_coupling_size_MHz": 32.3, "highest_NQR_line_MHz": 16.6}, "As4": {"Vzz_1e21_V_per_m2": 11.0, "asymmetry": 0.28, "Vzz_axis": "towards a neighbouring Pd", "isotope": "75As", "quadrupole_coupling_size_MHz": 82.5, "highest_NQR_line_MHz": 41.8}}}, "ground_state": {"method": "r²SCAN", "program": "our DFT code", "energy_above_hull_meV_per_atom": 16, "magnetic_order": "none"}, "notes_on_the_results": {"notes": ["In 10²¹ V/m², Vzz comes out as +2.5 (asymmetry 0.46) at Pd. That isn't given as a value, since it's what is left of large parts that cancel, on which our codes have disagreed.", "By Löwdin's projections, As1's p orbital along the axis of Vzz holds 1.20 electrons, and the two across it 1.33 each on average; As3's p orbital along the axis of Vzz holds 1.31 electrons, and the two across it 1.32 each on average; As4's p orbital along the axis of Vzz holds 1.21 electrons, and the two across it 1.33 each on average. These counts move charge from anions to cations, so they compare only between sites with like neighbours, and to about 0.03 electron. In our tests an imbalance of under 0.2 electron followed the gradient poorly.", "The gradient at Ni1, Ni2 and Ni3 is less sure than the known error says. In our repeats of gradients over 0.3 × 10²¹ V/m² that passed our other checks, our DFT code's and VASP's sizes differed by over a quarter at 17 of 48 sites of Ni and 12 of 44 of Ir, against 4% of all others.", "At Hf1, Hf2, Ti, Ni1, Ni2 and Ni3, a coarser mesh of k-points may change the gradient by up to a quarter, or by 0.04 × 10²¹ V/m² where it is small.", "Where the asymmetry is near 1, Vzz's sign and axis say little."]}, "run_times": {"this_property": ["Our DFT code, r²SCAN single point with electric field gradients, 2 runs (11 atoms): 33 s (512 k-points) and 69 s (1,092 k-points) on 16 vCPUs (AMD EPYC).", "Our DFT code, r²SCAN single point (11 atoms, 512 k-points): 42 s on 16 vCPUs (AMD EPYC).", "Together these used 38 vCPU-minutes."]}}